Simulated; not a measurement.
{"formula": "Na2Sn(OH)6", "space_group": "R-3", "property": "phonon spectrum", "method": {"name": "harmonic phonons by finite displacements in r²SCAN+rVV10", "program": "Our DFT code for the forces and phonopy 4.13 for the dynamical matrices, with our own scripts for the force constants, their interpolation and the sums", "known_error": "In our tests of r²SCAN, 11 of 136 crystals with a measured structure had an imaginary mode, and in 7 crystals whose lowest mode was at 20i to 73i cm⁻¹, VASP's lay within 9 cm⁻¹ of it. Those tests had phonopy's usual interpolation, and not this one, which hasn't been tested against measurement. It's least sure for the softest sound waves, which it can make too stiff or too soft, above all in layers, chains or molecules."}, "notes": ["The force constants are from frozen waves at 4 distinct wavevectors, on a superlattice that is at least 11 Å across.", "The LO–TO splitting is from Born charges and ε∞ found by perturbation theory in our DFT code with r²SCAN.", "The optical frequencies at Γ are without the shift of the longitudinal modes.", "The zone's boundary is listed only where a wave doubles the cell.", "A negative frequency is an imaginary one.", "Wavevectors q are in the reciprocal axes of the conventional cell.", "The values leave out spin–orbit coupling.", "The remaining notes are on the crystal's structure and ground state.", "A real form can lie above another if it is made at high pressure or temperature. DFT can also misrank two forms, as r²SCAN puts rutile above anatase, and hcp Co above bcc.", "The gap in r²SCAN+rVV10 is typically 20 to 30% too narrow, by our tests."], "caution": "Some of these results are doubtful; see the notes after them.", "values": {"has_imaginary_modes": true, "most_imaginary_frequency_cm-1": -70, "most_imaginary_at": "q = (0, 1/2, 1)", "highest_frequency_cm-1": 3773, "optical_frequencies_at_gamma_cm-1": [-61, 61, 61, 123, 168, 201, 201, 218, 218, 225, 238, 238, 281, 281, 295, 295, 301, 319, 319, 320, 348, 419, 419, 495, 496, 496, 524, 541, 652, 652, 927, 927, 934, 934, 980, 1053, 3721, 3728, 3728, 3730, 3730, 3752], "highest_longitudinal_frequency_at_gamma_cm-1": 3773, "frequencies_at_zone_boundary_cm-1": {"q = (0, 1/2, 1)": [-70, -63, 85, 99, 106, 114, 130, 155, 162, 178, 197, 216, 229, 234, 245, 276, 277, 286, 294, 313, 320, 334, 358, 372, 427, 481, 488, 489, 501, 530, 631, 631, 648, 896, 916, 945, 956, 1019, 1030, 3723, 3724, 3726, 3733, 3740, 3747], "q = (0, 0, 3/2)": [-64, -64, 58, 58, 75, 102, 143, 162, 204, 204, 227, 227, 233, 237, 237, 244, 244, 248, 292, 292, 343, 348, 348, 353, 445, 445, 476, 476, 529, 543, 562, 644, 644, 913, 913, 944, 944, 967, 1075, 3723, 3728, 3728, 3729, 3729, 3771], "q = (1/2, 0, 1/2)": [-63, -14, 81, 89, 98, 115, 135, 146, 152, 196, 214, 228, 236, 240, 251, 253, 278, 283, 300, 308, 325, 334, 364, 370, 427, 441, 485, 488, 532, 538, 629, 629, 673, 892, 919, 935, 972, 1016, 1026, 3722, 3725, 3726, 3733, 3740, 3743]}, "dispersion_cm-1": {"(ζ, 0, 0)": {"ζ = 0": [-61, 0, 0, 0, 61, 123, 168, 194, 201, 201, 218, 225, 228, 238, 238, 281, 285, 295, 301, 319, 319, 320, 348, 419, 419, 434, 495, 496, 524, 541, 582, 652, 652, 927, 934, 934, 949, 980, 1053, 3721, 3728, 3729, 3730, 3730, 3752], "ζ = 3/4*": [-70, -21, 77, 78, 90, 104, 135, 148, 185, 196, 211, 220, 225, 233, 241, 261, 271, 281, 289, 315, 320, 332, 347, 398, 434, 441, 482, 491, 529, 538, 582, 639, 653, 900, 918, 945, 956, 983, 1057, 3722, 3726, 3726, 3732, 3733, 3760], "ζ = 3/2": [-70, -63, 85, 99, 106, 114, 130, 155, 162, 178, 197, 216, 229, 234, 245, 276, 277, 286, 294, 313, 320, 334, 358, 372, 427, 481, 488, 489, 501, 530, 631, 631, 648, 896, 916, 945, 956, 1019, 1030, 3723, 3724, 3726, 3733, 3740, 3747]}, "(ζ, ζ, 0)": {"ζ = 0": [-61, 0, 0, 0, 61, 123, 168, 194, 201, 201, 218, 225, 228, 238, 238, 281, 285, 295, 301, 319, 319, 320, 348, 419, 419, 434, 495, 496, 524, 541, 582, 652, 652, 927, 934, 934, 949, 980, 1053, 3721, 3728, 3729, 3730, 3730, 3752], "ζ = 1/3*": [-56, 63, 83, 90, 98, 110, 128, 133, 163, 193, 197, 209, 240, 243, 260, 262, 274, 288, 296, 309, 321, 343, 350, 368, 431, 453, 486, 492, 523, 532, 604, 659, 668, 901, 909, 921, 992, 1014, 1020, 3723, 3725, 3725, 3736, 3739, 3742], "ζ = 11/24*": [-72, -54, 85, 98, 106, 113, 129, 151, 165, 178, 198, 212, 232, 236, 245, 272, 279, 288, 294, 311, 320, 335, 356, 373, 428, 477, 488, 491, 504, 530, 620, 642, 650, 897, 916, 937, 965, 1018, 1029, 3723, 3724, 3726, 3733, 3740, 3747], "ζ = 1/2": [-70, -63, 85, 99, 106, 114, 130, 155, 162, 178, 197, 216, 229, 234, 245, 276, 277, 286, 294, 313, 320, 334, 358, 372, 427, 481, 488, 489, 501, 530, 631, 631, 648, 896, 916, 945, 956, 1019, 1030, 3723, 3724, 3726, 3733, 3740, 3747]}, "(0, 0, ζ)": {"ζ = 0": [-19, 0, 0, 0, 61, 61, 123, 172, 201, 201, 218, 218, 225, 238, 238, 281, 281, 295, 295, 301, 319, 319, 348, 369, 419, 419, 496, 496, 524, 541, 550, 652, 652, 927, 927, 934, 934, 980, 1055, 3721, 3728, 3728, 3730, 3730, 3773], "ζ = 3/4*": [-21, -21, 28, 42, 42, 75, 134, 168, 198, 198, 223, 223, 228, 237, 237, 266, 266, 276, 287, 287, 339, 339, 345, 362, 431, 431, 487, 487, 526, 544, 555, 649, 649, 920, 920, 939, 939, 973, 1065, 3722, 3728, 3728, 3729, 3729, 3772], "ζ = 3/2": [-64, -64, 58, 58, 75, 102, 143, 162, 204, 204, 227, 227, 233, 237, 237, 244, 244, 248, 292, 292, 343, 348, 348, 353, 445, 445, 476, 476, 529, 543, 562, 644, 644, 913, 913, 944, 944, 967, 1075, 3723, 3728, 3728, 3729, 3729, 3771]}}, "density_of_states": {"bin_width_cm-1": 200, "percent_of_modes": [19, 31, 14, 6, 10, 3, 0, 0, 0, 0, 0, 0, 0, 0, 0, 0, 0, 0, 13], "percent_imaginary": 3.2}, "mean_frequency_cm-1": null, "zero_point_energy_meV_per_atom": null, "vibrational_entropy_J_per_K_mol_atoms": null, "isochoric_heat_capacity_J_per_K_mol_atoms": null}, "structure": {"cell": {"a": 5.875, "c": 13.922}, "sites": [["Na", "6c", 0, 0, 0.333], ["Sn", "3a", 0, 0, 0], ["O", "18f", 0.0017, 0.296, 0.0813], ["H", "18f", 0.039, 0.2787, 0.1476]], "relaxed_in": "r²SCAN+rVV10", "starting_structure": "a measured one from the Crystallography Open Database"}, "ground_state": {"method": "r²SCAN+rVV10", "program": "our DFT code", "energy_above_hull_meV_per_atom": 8, "magnetic_order": "none"}, "notes_on_the_results": {"notes": ["For the interpolation, each force constant, apart from the dipoles' part, which is summed by Ewald's method, is shared among its pair's periodic images, with weights that fall as the seventh power of their distance, and the shares are then adjusted to meet Born and Huang's conditions of rotational invariance and zero stress. That leaves the modes at the superlattice's own wavevectors as they were calculated.", "There are imaginary modes at 4 of the 4 wavevectors that were calculated. The lowest calculated mode is 70i cm⁻¹ at q = (0, 1/2, 1). It has 58% of its kinetic energy on H and 34% on O. H moves furthest. So the crystal would distort at 0 K, unless zero-point motion prevents it. Heat can make such a structure stable, which harmonic phonons can't show. The interpolation between the waves goes down to 88i cm⁻¹, which may be its own error.", "The sums over the modes don't count as values, since they need every mode to be real. With every imaginary mode, which is 3.2% of all, taken as a real one of the same size, the sums over the zone give a mean frequency of 845 cm⁻¹, a zero-point energy of 157.2 meV per atom, and at 298 K an entropy of 17.6 and a heat capacity of 15.7 J/(K·mol of atoms). The lowest gap in the spectrum runs from 675 to 892 cm⁻¹.", "The dispersion's lines are in the reciprocal axes of the conventional cell, and run from Γ up to the wave that doubles the primitive cell. A point with * is interpolated, which is least sure for the lowest branches, and can make a real mode imaginary, or an imaginary one real. At ζ = 0 the longitudinal modes have their shift for that direction. A mode with * that lies below the lowest calculated one may be the interpolation's own error. Here the interpolation may well make the lowest modes too soft.", "The remaining notes are on the crystal's structure and ground state.", "The crystal lies 8 meV per atom above another structure of this formula, one from OQMD in space group P-3."]}, "run_times": {"this_property": ["Our DFT code, r²SCAN+rVV10 single point, 17 runs (15 atoms, 4×4×4 k-mesh): 9 to 12 s each on 4 vCPUs (AMD EPYC), summing to 3.2 min.", "Our DFT code, r²SCAN+rVV10 single point, 56 runs (30 atoms, 32 k-points): 5 to 10 s each on 16 vCPUs, summing to 7.0 min.", "Our DFT code, r²SCAN DFPT permittivity and Born charges with their ground state (15 atoms, 4×4×4 k-mesh, further k-points of its own for the field's response): 9 s on 16 vCPUs (AMD EPYC).", "phonopy, phonon spectrum and thermal properties from given force constants (15 atoms): 4 s on 4 vCPUs (AMD EPYC).", "phonopy, phonon spectrum and thermal properties from given force constants (15 atoms): 23 s on 1 vCPU (Intel Xeon).", "phonopy, phonon density of states from given force constants (15 atoms): 8 s on 1 vCPU (Intel Xeon).", "phonopy, phonon dispersion from given force constants (15 atoms): 1 s on 1 vCPU (Intel Xeon).", "Together these used 2.1 vCPU-hours."]}}